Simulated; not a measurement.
{"formula": "SrAcAl3O7", "space_group": "Cmm2", "property": "refractive index and optical absorption", "method": {"name": "r²SCAN by independent particles, moved to HSE06's gap, without excitons, local fields, phonons or spin–orbit coupling", "program": "dft", "known_error": "In our tests on 54 crystals with direct gaps over 1.2 eV, it missed the refractive index measured below the gap by 3% on average, while Abbe numbers were about a quarter too high, and absorption near the edge was often only half the measured."}, "notes": ["The remaining notes are on the crystal's structure and ground state.", "The gap in r²SCAN is typically 20 to 30% too narrow, by our tests."], "caution": "Some of these results are doubtful; see the notes after them.", "values": {"refractive_index_at_long_wavelengths": 1.72, "electronic_permittivity": 2.95, "refractive_index_at_589_nm": 1.73, "refractive_index_at_589_nm_by_polarisation": {"along a": 1.73, "along b": 1.74, "along c": 1.73}, "birefringence_at_long_wavelengths": 0.017, "birefringence_at_589_nm": 0.018, "abbe_number": 58, "onset_of_direct_absorption_at_1_per_μm_eV": 6.06, "onset_above_band_gap_eV": 0.28, "onset_of_direct_absorption_at_10_per_μm_eV": 7.05, "direct_absorption_at_589_nm_per_μm": 0, "efficiency_of_an_ideal_solar_cell_0.5_μm_thick_by_direct_absorption_percent": 0.0}, "structure": {"cell": {"a": 11.136, "b": 11.365, "c": 5.302}, "sites": [["Sr", "4d", 0.16, 0, 0], ["Al", "4c", 0.25, 0.25, 0.4847], ["Al", "4d", 0.355, 0, 0.4529], ["Al", "4e", 0, 0.1395, 0.525], ["Ac", "4e", 0, 0.3347, 0.9828], ["O", "2a", 0, 0, 0.6581], ["O", "2b", 0, 0.5, 0.3207], ["O", "4d", 0.3615, 0, 0.7803], ["O", "4e", 0, 0.1424, 0.1988], ["O", "8f", 0.1243, 0.2109, 0.6704], ["O", "8f", 0.2077, 0.3743, 0.3038]], "relaxed_in": "r²SCAN", "starting_structure": "a guess, made by putting other elements into another crystal's structure, and relaxing or resizing it with learned potentials"}, "ground_state": {"method": "r²SCAN", "program": "dft", "energy_above_hull_meV_per_atom": 0, "magnetic_order": "none"}, "notes_on_the_results": {"notes": ["Every transition is moved up by 0.97 eV, which makes the least direct gap 5.94 eV, as in HSE06. The band gap in HSE06 is 5.78 eV, and without phonons nothing is absorbed between the two.", "The transition across r²SCAN's least direct gap, at Γ, is allowed: its Kane energy 2|p|²/m is 1.44 eV, as a mean over polarisations (0.00 along a, 4.3 along b and 0.00 along c).", "Some polarisation reaches 1 per μm at 5.95 eV, and at 6.54 eV all of them do, a spread of 0.59 eV. By axis, it is first reached at 6.14 eV along a, 5.95 eV along b and 6.54 eV along c.", "Up to 13 eV, the mean ε₂, smoothed by 0.1 eV, has a peak of 4.2 at 10.4 eV.", "Spin–orbit coupling, which is left out, narrows the least direct gap by 0.07 eV, and may move the onsets by as much.", "The onsets share the error of HSE06's gap. In our tests on crystals other than halides to which it gave 4 to 6 eV, HSE06 missed 14 measured band gaps by 0.4 eV on average, nearly always too narrow, and 28 edges of absorption by as much, either way."]}, "run_times": {"this_property": ["HSE06 single point (24 atoms, 16 k-points): 18 s on 16 vCPUs (AMD EPYC).", "r²SCAN single point with independent-particle optics, 2 runs (24 atoms, 48 k-points): 85 s (1 k-point for the optics, 80 empty bands) and 23 min (106 empty bands, k·p interpolation between the k-points) on 4 vCPUs (Intel Xeon).", "Together these used 1.7 vCPU-hours."]}}